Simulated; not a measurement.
{"formula": "Ba2Y3Te6", "space_group": "C2/m", "property": "Bader charges", "method": {"name": "r²SCAN+rVV10, with Bader's analysis of the density", "program": "our DFT code", "known_error": "In our tests on over 100 crystals, our DFT code's and VASP's mean charges of an element differed by 0.01 e in the median, and by about 0.3 e at most, in perchlorates, where our DFT code's match a calculation with all the electrons."}, "notes": ["A Bader charge is not an oxidation state: in a salt it's usually smaller, and in an alloy it also counts how the atoms share the space.", "Our own script averages the atoms' charges, and gives any maximum of the density on a bond between two like atoms of a non-metal or metalloid to those atoms.", "Electrons between the atoms, as in an electride, count as an atom's unless the density has a maximum there.", "The values leave out spin–orbit coupling."], "structure": {"cell": {"a": 7.699, "b": 13.348, "c": 8.347, "beta": 108.01}, "sites": [["Ba", "4g", 0, 0.166, 0], ["Y", "2c", 0, 0, 0.5], ["Y", "4h", 0, 0.3317, 0.5], ["Te", "4i", 0.2659, 0, 0.2823], ["Te", "8j", 0.243, 0.1638, 0.7192]], "relaxed_in": "r²SCAN+rVV10", "starting_structure": "a calculated one from the Alexandria database"}, "values": {"mean_charges_e": {"Ba": 1.35, "Y": 1.82, "Te": -1.36}, "mean_basin_volumes_Å3": {"Ba": 29.2, "Y": 16.9, "Te": 49.2}}, "ground_state": {"method": "r²SCAN+rVV10", "program": "our DFT code", "energy_above_hull_meV_per_atom": 28, "magnetic_order": "none"}, "run_times": {"this_property": ["Our DFT code, r²SCAN+rVV10 single point with Bader charges (11 atoms, 240 k-points): 24 s on 16 vCPUs (AMD EPYC)."]}}